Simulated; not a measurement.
{"formula": "MnPt8", "space_group": "Immm", "property": "relaxed structure and formation energy", "method": {"name": "r²SCAN", "program": "our DFT code", "known_error": "On magnetic metals in our tests, it missed measured formation enthalpies by 0.08 eV per atom and volumes by 2% on average. Its competing phases and elements may have used any of our builds. Put on one zero, their energies agreed within 0.13 meV per atom in nine of ten, but about one magnetic run in fifty ended in another state."}, "notes": ["A learned potential took the relaxation's first steps, and DFT finished it. No distortion of lower symmetry was looked for, except any that an order of spins or orbitals brings, so the crystal may be unstable against one.", "The values with spin–orbit coupling rest on a further run, with no atom moved and the spins started along c. All the others leave it out. In our tests on six compounds, our DFT code and VASP differed by 0.01 eV per atom on average in the coupling's effect on the formation energy.", "The hull is built from a list of measured and predicted phases of these elements, in the same method. Most of those were relaxed by a learned potential and then loosely by DFT, which in a few left the potential's cell as it was.", "In our tests the cohesive energies of 22 transition metals missed by 0.4 eV per atom on average, and a compound carries its elements' errors in proportion.", "The states at the Fermi level are averaged over about 0.1 eV.", "A label such as Pt1 counts that element's sites, in the structure's order.", "The formation energy is relative to antiferromagnetic δ-Mn (lower in r²SCAN than its usual form) and fcc Pt.", "r²SCAN can give a metal moments that are too large, or that the real one lacks, and can choose the wrong order."], "values": {"formation_energy_eV_per_atom": -0.218, "energy_above_hull_meV_per_atom": 24, "cohesive_energy_eV_per_atom": 5.63, "band_gap_eV": 0.0, "states_at_fermi_level_per_eV_per_atom": 1.1, "unenhanced_sommerfeld_coefficient_mJ_per_K2_per_mol_of_atoms": 2.6, "density_g_per_cm3": 19.66, "volume_Å3_per_atom": 15.16, "magnetic_order": "antiferromagnetic", "kind_of_order_is_decided_in_this_method": true, "net_moment_μB_per_formula_unit": 0.0, "formation_energy_with_spin_orbit_eV_per_atom": -0.207, "band_gap_with_spin_orbit_eV": 0.0, "states_at_fermi_level_with_spin_orbit_per_eV_per_atom": 1.08, "dimensions_of_bonding": 3, "is_polar": false, "nearest_neighbours_Å": {"Pt–Pt": 2.72, "Mn–Pt": 2.73}, "neighbours": {"Mn": "10 Pt (8 at 2.73 and 2 at 2.75 Å) and 2 Mn at 2.77 Å [cuboctahedron]", "Pt1": "11 Pt at 2.75 to 2.85 Å and 1 Mn at 2.75 Å [cuboctahedron]", "Pt2": "12 Pt at 2.77 to 2.82 Å [cuboctahedron]", "Pt3": "10 Pt at 2.72 to 2.88 Å and 2 Mn at 2.73 Å [cuboctahedron]"}, "lowest_mixture_of_other_formulas": [{"formula": "MnPt7", "space_group": "Fm-3m", "share_of_atoms": 0.889, "formation_energy_eV_per_atom": -0.272, "structure_is_from": "OQMD"}, {"formula": "Pt", "share_of_atoms": 0.111}], "energy_above_that_mixture_meV_per_atom": 24}, "structure": {"cell": {"a": 2.773, "b": 8.355, "c": 11.779}, "sites": [["Mn", "2a", 0, 0, 0], ["Pt", "4g", 0, 0.3293, 0], ["Pt", "4i", 0, 0, 0.3327], ["Pt", "8l", 0, 0.3374, 0.3372]], "relaxed_in": "r²SCAN", "before_relaxation": {"source": "a calculated one from the Alexandria database", "space_group": "I4/mmm", "cell": {"a": 10.112, "c": 2.759}, "sites": [["Mn", "2a", 0, 0, 0], ["Pt", "8h", 0.339, 0.339, 0], ["Pt", "8i", 0.3317, 0, 0]]}}, "notes_on_the_results": {"notes": ["The crystal's relaxation began in space group I4/mmm with 9 atoms in the primitive cell, and didn't keep that symmetry.", "Another structure of this formula, one built by analogy with a form of VPt₈, in space group I4/mmm, lies 23 meV per atom below the crystal. That structure has a formation energy of −0.241 eV per atom and 15.1 Å³ per atom, and is listed with 9 atoms in its primitive cell. On its own mesh of k-points, that structure's gap is zero in r²SCAN."]}, "run_times": {"relaxation_and_ground_state": ["The learned potential PET-OMat, first guess at the structure, which DFT may not use (9 atoms): 9 s on 4 vCPUs (AMD EPYC).", "Our DFT code, r²SCAN single point, 4 runs (9 atoms, spin-polarised): from 9 s (81 k-points) to 33 s (648 k-points) on 4 vCPUs (AMD EPYC), summing to 79 s.", "Our DFT code, r²SCAN single point, 8 runs (spin-polarised): from 12 s (18 atoms, 160 k-points, light settings) to 87 s (36 atoms, 80 k-points, light settings) on 16 vCPUs (AMD EPYC), summing to 4.8 min.", "Our DFT code, r²SCAN relaxation, 6 runs (spin-polarised): from 14 s (9 atoms, 375 k-points, 5 steps) to 1.9 min (36 atoms, 72 k-points, 11 steps) on 16 vCPUs, summing to 6.2 min.", "Our DFT code, r²SCAN single point with band energies (18 atoms, 324 k-points, bands at 222 k-points, spin-polarised): 90 s on 16 vCPUs (AMD EPYC).", "Our DFT code, r²SCAN single point with density of states (18 atoms, 72 k-points, 576-point k-mesh for the density of states, spin-polarised): 42 s on 16 vCPUs (AMD EPYC).", "Our DFT code, r²SCAN+SOC single point with density of states (18 atoms, 72 k-points, 576-point k-mesh for the density of states): 2.5 min on 16 vCPUs (AMD EPYC).", "Together these used 4.2 vCPU-hours."]}}